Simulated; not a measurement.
{"series": "added Cl, on bare Ru(0001)", "what_changes": "the coverage", "about": "These values are gathered from the members' own records, and the series may have further members that aren't given here. A pair of members is compared in the methods that have both. The methods disagree on it if two put it in opposite orders, each by more than any stated margin, and it's otherwise too close to tell if one is within that margin. Signs are counted likewise. A percentage is null where the mean size is within the margin. Agreement between methods doesn't show that they're right.", "quantities": [{"quantity": "the mean energy of 1/2 Cl₂(g) → Cl(surface), in eV", "methods_and_checks": ["r²SCAN+rVV10, on the lowest structures that a search on learned potentials and DFT's relaxations found. A mean or a change counts from the starting surface. RPBE and rev-vdW-DF2 are single points on the r²SCAN+rVV10 structures and lattice, and of those only rev-vdW-DF2 has dispersion. The cell keeps the untreated lattice, so a modified layer can be strained. Energies have no zero-point, thermal or spin–orbit terms, and none is a barrier. Against measurements, r²SCAN+rVV10 overbound atoms on metals by a mean 12% of their bonds (28% for halogens), where RPBE erred by 5%, and its shifts of levels were off by 38%. Both missed our marks."], "members": [{"member": "1.3 per nm², or 1/12 for each (1×1) cell of the unreconstructed face", "note": "The added atoms lie on the surface, and break none of its back bonds.", "r²SCAN+rVV10": -2.82, "RPBE": -2.04, "rev-vdW-DF2": -2.55}, {"member": "4.0 per nm², or 1/4 for each (1×1) cell of the unreconstructed face", "note": "The added atoms lie on the surface, and break none of its back bonds.", "r²SCAN+rVV10": -2.84, "RPBE": -2.05, "rev-vdW-DF2": -2.57}, {"member": "5.3 per nm², or 1/3 for each (1×1) cell of the unreconstructed face", "note": "The added atoms lie on the surface, and break none of its back bonds.", "r²SCAN+rVV10": -2.86, "RPBE": -2.05, "rev-vdW-DF2": -2.58}, {"member": "7.9 per nm², or 1/2 for each (1×1) cell of the unreconstructed face", "note": "The added atoms lie on the surface, and break none of its back bonds.", "r²SCAN+rVV10": -2.48, "RPBE": -1.67, "rev-vdW-DF2": -2.23}, {"member": "11.9 per nm², or 3/4 for each (1×1) cell of the unreconstructed face", "note": "The added atoms lie on the surface, and break none of its back bonds.", "r²SCAN+rVV10": -2.05, "RPBE": -1.19, "rev-vdW-DF2": -1.84}, {"member": "15.9 per nm², or 1 for each (1×1) cell of the unreconstructed face", "note": "Back bonds broken in the cell: 9. Added atoms that lie beneath a neighbour: 3. Atoms other than H, N, O, S and halogens that lie over 1.2 Å from the starting places that they best match: 1 Ru (up to 4.8 Å; 1 lifted by over 1.5 Å, and at most 3.7).", "r²SCAN+rVV10": -1.6, "RPBE": -0.88, "rev-vdW-DF2": -1.4}], "agreement": {"margin": 0.03, "all methods": {"on_each_member's_sign": {"agree": 6, "disagree": 0}, "on_each_pair's_order": {"agree": 12, "disagree": 0, "too_close_to_tell": 3}}, "RPBE against r²SCAN+rVV10": {"on_each_member's_sign": {"agree": 6, "disagree": 0}, "on_each_pair's_order": {"agree": 12, "disagree": 0, "too_close_to_tell": 3}, "mean_difference": 0.795, "mean_absolute_difference_as_percent_of_the_mean_size": 32.6, "mean_absolute_difference_in_changes_between_members_as_percent_of_their_mean_size": 9.0}, "rev-vdW-DF2 against r²SCAN+rVV10": {"on_each_member's_sign": {"agree": 6, "disagree": 0}, "on_each_pair's_order": {"agree": 12, "disagree": 0, "too_close_to_tell": 3}, "mean_difference": 0.247, "mean_absolute_difference_as_percent_of_the_mean_size": 10.1, "mean_absolute_difference_in_changes_between_members_as_percent_of_their_mean_size": 6.7}}}, {"quantity": "the change of the work function, in eV", "methods_and_checks": [{"for": ["1.3 per nm², or 1/12 for each (1×1) cell of the unreconstructed face", "4.0 per nm², or 1/4 for each (1×1) cell of the unreconstructed face", "5.3 per nm², or 1/3 for each (1×1) cell of the unreconstructed face", "7.9 per nm², or 1/2 for each (1×1) cell of the unreconstructed face", "11.9 per nm², or 3/4 for each (1×1) cell of the unreconstructed face"], "about": "r²SCAN+rVV10, on the lowest structures that a search on learned potentials and DFT's relaxations found. A mean or a change counts from the starting surface. RPBE and rev-vdW-DF2 are single points on the r²SCAN+rVV10 structures and lattice, and of those only rev-vdW-DF2 has dispersion. The cell keeps the untreated lattice, so a modified layer can be strained. Energies have no zero-point, thermal or spin–orbit terms, and none is a barrier. Against measurements, r²SCAN+rVV10 overbound atoms on metals by a mean 12% of their bonds (28% for halogens), where RPBE erred by 5%, and its shifts of levels were off by 38%. Both missed our marks."}, {"for": ["15.9 per nm², or 1 for each (1×1) cell of the unreconstructed face"], "about": "r²SCAN+rVV10, on the lowest structures that a search on learned potentials and DFT's relaxations found. A mean or a change counts from the starting surface. RPBE and rev-vdW-DF2 are single points on the r²SCAN+rVV10 structures and lattice, and of those only rev-vdW-DF2 has dispersion. The cell keeps the untreated lattice, so a modified layer can be strained. Energies have no zero-point, thermal or spin–orbit terms, and none is a barrier. Against measurements, r²SCAN+rVV10 overbound atoms on metals by a mean 12% of their bonds (28% for halogens), where RPBE erred by 5%, and its shifts of levels were off by 38%. Both missed our marks. A rebuilt layer's shift of levels depends on the structure that its search ended in, which all the methods share. In 76 such layers a second search moved it by a mean 22% (0.24 eV) in r²SCAN+rVV10, and by up to 2 eV, with a change of sign. It moved 78 plain overlayers' shifts by a mean 4%, and seven of those by 0.05 to 0.5 eV."}], "members": [{"member": "1.3 per nm², or 1/12 for each (1×1) cell of the unreconstructed face", "r²SCAN+rVV10": -0.05, "RPBE": -0.04, "rev-vdW-DF2": -0.07}, {"member": "4.0 per nm², or 1/4 for each (1×1) cell of the unreconstructed face", "r²SCAN+rVV10": -0.1, "RPBE": -0.07, "rev-vdW-DF2": -0.17}, {"member": "5.3 per nm², or 1/3 for each (1×1) cell of the unreconstructed face", "r²SCAN+rVV10": -0.11, "RPBE": -0.08, "rev-vdW-DF2": -0.21}, {"member": "7.9 per nm², or 1/2 for each (1×1) cell of the unreconstructed face", "r²SCAN+rVV10": 0.4, "RPBE": 0.39, "rev-vdW-DF2": 0.26}, {"member": "11.9 per nm², or 3/4 for each (1×1) cell of the unreconstructed face", "r²SCAN+rVV10": 0.74, "RPBE": 0.69, "rev-vdW-DF2": 0.56}, {"member": "15.9 per nm², or 1 for each (1×1) cell of the unreconstructed face", "r²SCAN+rVV10": 1.6, "RPBE": 1.64, "rev-vdW-DF2": 1.45}], "agreement": {"margin": 0.03, "all methods": {"on_each_member's_sign": {"agree": 6, "disagree": 0}, "on_each_pair's_order": {"agree": 13, "disagree": 0, "too_close_to_tell": 2}}, "RPBE against r²SCAN+rVV10": {"on_each_member's_sign": {"agree": 6, "disagree": 0}, "on_each_pair's_order": {"agree": 13, "disagree": 0, "too_close_to_tell": 2}, "mean_difference": 0.00833, "mean_absolute_difference_as_percent_of_the_mean_size": 5.7, "mean_absolute_difference_in_changes_between_members_as_percent_of_their_mean_size": 5.1}, "rev-vdW-DF2 against r²SCAN+rVV10": {"on_each_member's_sign": {"agree": 6, "disagree": 0}, "on_each_pair's_order": {"agree": 14, "disagree": 0, "too_close_to_tell": 1}, "mean_difference": -0.11, "mean_absolute_difference_as_percent_of_the_mean_size": 22.0, "mean_absolute_difference_in_changes_between_members_as_percent_of_their_mean_size": 9.4}}}, {"quantity": "the energy to take off Ru(g), in eV", "methods_and_checks": ["r²SCAN+rVV10. Each value is one local removal from the lowest structure that a search found, with ligands from within 5 Å. What stays behind was only relaxed, so a value is an upper bound, and can jump by several eV between members with the atom that was within reach and how well its hole heals. All the methods share those structures, so their agreement doesn't make such a jump a trend in etching. None has been checked against a measurement. RPBE and rev-vdW-DF2 are single points on the r²SCAN+rVV10 structures and lattice, and of those only rev-vdW-DF2 has dispersion. The cell keeps the untreated lattice, so a modified layer can be strained. Energies have no zero-point, thermal or spin–orbit terms, and none is a barrier."], "members": [{"member": "1.3 per nm², or 1/12 for each (1×1) cell of the unreconstructed face", "note": "Bonds cut: 9 Ru–Ru and 1 Ru–Cl.", "r²SCAN+rVV10": 8.32, "RPBE": 7.31, "rev-vdW-DF2": 8.7}, {"member": "4.0 per nm², or 1/4 for each (1×1) cell of the unreconstructed face", "note": "Bonds cut: 9 Ru–Ru and 1 Ru–Cl.", "r²SCAN+rVV10": 8.16, "RPBE": 7.11, "rev-vdW-DF2": 8.54}, {"member": "5.3 per nm², or 1/3 for each (1×1) cell of the unreconstructed face", "note": "Bonds cut: 9 Ru–Ru and 1 Ru–Cl.", "r²SCAN+rVV10": 8.19, "RPBE": 7.12, "rev-vdW-DF2": 8.57}, {"member": "7.9 per nm², or 1/2 for each (1×1) cell of the unreconstructed face", "note": "Bonds cut: 9 Ru–Ru and 1 Ru–Cl.", "r²SCAN+rVV10": 7.79, "RPBE": 6.86, "rev-vdW-DF2": 8.22}], "agreement": {"margin": 0.03, "all methods": {"on_each_member's_sign": {"agree": 4, "disagree": 0}, "on_each_pair's_order": {"agree": 5, "disagree": 0, "too_close_to_tell": 1}}, "RPBE against r²SCAN+rVV10": {"on_each_member's_sign": {"agree": 4, "disagree": 0}, "on_each_pair's_order": {"agree": 5, "disagree": 0, "too_close_to_tell": 1}, "mean_difference": -1.01, "mean_absolute_difference_as_percent_of_the_mean_size": 12.5, "mean_absolute_difference_in_changes_between_members_as_percent_of_their_mean_size": 28.4}, "rev-vdW-DF2 against r²SCAN+rVV10": {"on_each_member's_sign": {"agree": 4, "disagree": 0}, "on_each_pair's_order": {"agree": 5, "disagree": 0, "too_close_to_tell": 1}, "mean_difference": 0.392, "mean_absolute_difference_as_percent_of_the_mean_size": 4.8, "mean_absolute_difference_in_changes_between_members_as_percent_of_their_mean_size": 9.3}}}, {"quantity": "the energy to take off RuCl₃(g), in eV", "methods_and_checks": ["r²SCAN+rVV10. Each value is one local removal from the lowest structure that a search found, with ligands from within 5 Å. What stays behind was only relaxed, so a value is an upper bound, and can jump by several eV between members with the atom that was within reach and how well its hole heals. All the methods share those structures, so their agreement doesn't make such a jump a trend in etching. None has been checked against a measurement. RPBE and rev-vdW-DF2 are single points on the r²SCAN+rVV10 structures and lattice, and of those only rev-vdW-DF2 has dispersion. The cell keeps the untreated lattice, so a modified layer can be strained. Energies have no zero-point, thermal or spin–orbit terms, and none is a barrier."], "members": [{"member": "4.0 per nm², or 1/4 for each (1×1) cell of the unreconstructed face", "note": "Bonds cut: 9 Ru–Ru and 9 Ru–Cl. It had none of its 3 ligands, and took 3 from other atoms.", "r²SCAN+rVV10": 9.66, "RPBE": 7.04, "rev-vdW-DF2": 9.4}, {"member": "5.3 per nm², or 1/3 for each (1×1) cell of the unreconstructed face", "note": "Bonds cut: 9 Ru–Ru and 8 Ru–Cl. It had 1 of its 3 ligands, and took 2 from other atoms.", "r²SCAN+rVV10": 9.78, "RPBE": 7.08, "rev-vdW-DF2": 9.5}, {"member": "7.9 per nm², or 1/2 for each (1×1) cell of the unreconstructed face", "note": "Bonds cut: 9 Ru–Ru and 6 Ru–Cl. It had 1 of its 3 ligands, and took 2 from other atoms.", "r²SCAN+rVV10": 7.35, "RPBE": 4.59, "rev-vdW-DF2": 7.24}, {"member": "11.9 per nm², or 3/4 for each (1×1) cell of the unreconstructed face", "note": "Bonds cut: 6 Ru–Cl and 9 Ru–Ru. It had 1 of its 3 ligands, and took 2 from other atoms.", "r²SCAN+rVV10": 4.07, "RPBE": 1.01, "rev-vdW-DF2": 4.31}, {"member": "15.9 per nm², or 1 for each (1×1) cell of the unreconstructed face", "note": "Bonds cut: 3 Ru–Cl. It had 3 of its 3 ligands already.", "r²SCAN+rVV10": 1.31, "RPBE": 0.05, "rev-vdW-DF2": 1.44}], "agreement": {"margin": 0.03, "all methods": {"on_each_member's_sign": {"agree": 5, "disagree": 0}, "on_each_pair's_order": {"agree": 10, "disagree": 0}}, "RPBE against r²SCAN+rVV10": {"on_each_member's_sign": {"agree": 5, "disagree": 0}, "on_each_pair's_order": {"agree": 10, "disagree": 0}, "mean_difference": -2.48, "mean_absolute_difference_as_percent_of_the_mean_size": 38.5, "mean_absolute_difference_in_changes_between_members_as_percent_of_their_mean_size": 16.6}, "rev-vdW-DF2 against r²SCAN+rVV10": {"on_each_member's_sign": {"agree": 5, "disagree": 0}, "on_each_pair's_order": {"agree": 10, "disagree": 0}, "mean_difference": -0.056, "mean_absolute_difference_as_percent_of_the_mean_size": 3.2, "mean_absolute_difference_in_changes_between_members_as_percent_of_their_mean_size": 6.3}}}, {"quantity": "the energy to take off RuCl₄(g), in eV", "methods_and_checks": ["r²SCAN+rVV10. Each value is one local removal from the lowest structure that a search found, with ligands from within 5 Å. What stays behind was only relaxed, so a value is an upper bound, and can jump by several eV between members with the atom that was within reach and how well its hole heals. All the methods share those structures, so their agreement doesn't make such a jump a trend in etching. None has been checked against a measurement. RPBE and rev-vdW-DF2 are single points on the r²SCAN+rVV10 structures and lattice, and of those only rev-vdW-DF2 has dispersion. The cell keeps the untreated lattice, so a modified layer can be strained. Energies have no zero-point, thermal or spin–orbit terms, and none is a barrier."], "members": [{"member": "5.3 per nm², or 1/3 for each (1×1) cell of the unreconstructed face", "note": "Bonds cut: 11 Ru–Cl and 9 Ru–Ru. It had 1 of its 4 ligands, and took 3 from other atoms.", "r²SCAN+rVV10": 11.1, "RPBE": 7.74, "rev-vdW-DF2": 10.35}, {"member": "7.9 per nm², or 1/2 for each (1×1) cell of the unreconstructed face", "note": "Bonds cut: 8 Ru–Cl and 9 Ru–Ru. It had 1 of its 4 ligands, and took 3 from other atoms.", "r²SCAN+rVV10": 8.84, "RPBE": 5.39, "rev-vdW-DF2": 8.25}, {"member": "11.9 per nm², or 3/4 for each (1×1) cell of the unreconstructed face", "note": "Bonds cut: 7 Ru–Cl and 9 Ru–Ru. It had 1 of its 4 ligands, and took 3 from other atoms.", "r²SCAN+rVV10": 4.27, "RPBE": 0.42, "rev-vdW-DF2": 4.09}, {"member": "15.9 per nm², or 1 for each (1×1) cell of the unreconstructed face", "note": "Bonds cut: 3 Ru–Cl. It had 4 of its 4 ligands already. With the rest in its lowest known form it would be 1.43 eV in r²SCAN+rVV10.", "r²SCAN+rVV10": 1.65, "RPBE": -0.46, "rev-vdW-DF2": 1.44}], "agreement": {"margin": 0.03, "all methods": {"on_each_member's_sign": {"agree": 3, "disagree": 1}, "on_each_pair's_order": {"agree": 6, "disagree": 0}}, "RPBE against r²SCAN+rVV10": {"on_each_member's_sign": {"agree": 3, "disagree": 1}, "on_each_pair's_order": {"agree": 6, "disagree": 0}, "mean_difference": -3.19, "mean_absolute_difference_as_percent_of_the_mean_size": 49.4, "mean_absolute_difference_in_changes_between_members_as_percent_of_their_mean_size": 16.1}, "rev-vdW-DF2 against r²SCAN+rVV10": {"on_each_member's_sign": {"agree": 4, "disagree": 0}, "on_each_pair's_order": {"agree": 6, "disagree": 0}, "mean_difference": -0.432, "mean_absolute_difference_as_percent_of_the_mean_size": 6.7, "mean_absolute_difference_in_changes_between_members_as_percent_of_their_mean_size": 6.3}}}]}